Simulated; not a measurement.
{"step": "WO(C2H4)F3* → WOF3* + C2H4*", "face": "W(110)", "about": "Part of a network of reactions for the thermal atomic layer deposition of W on itself. The slab was cut from the crystal at rev-vdW-DF2's lattice (a = 3.172 Å), and is 6.7 Å thick, with its lowest 50% of atoms held. In rev-vdW-DF2's tests of this slab with Cl, CO and an adatom, a finer k-mesh than the energies' moved an energy of adsorption by up to 0.04 eV (2.1%), a wider cell (where the site was the same) by 0.010 eV (0.5%), and more held layers by 0.02 eV (0.8%), where the percentages are of those energies' mean size.", "method": "Plane-wave PAW DFT in our DFT code. rev-vdW-DF2 made the structures and vibrations, from starts that learned potentials proposed, and r²SCAN+rVV10, optB88-vdW and RPBE are single points on those structures. optB88-vdW is close kin to rev-vdW-DF2, so their agreement shows little, and RPBE has no dispersion, so it binds large fragments too weakly. A star marks what is adsorbed. Each fragment is alone in its cell on a clean face, where a film that grows is crowded and rough. Energies are electronic, with no zero-point energy unless they say so. The slab is W64, with its lowest 32 atoms held, in a cell of 1.14 nm² by 25 Å, with a dipole correction. Its k-mesh is 3×3 for structures and 3×3 for energies, which are extrapolated from a Gaussian smearing of 0.2 eV. Each energy had a search for lower electronic states. rev-vdW-DF2's also tested for a magnet, and the other methods have spin only where it found one. Wavenumbers are with the slab held still, so by the reduced mass the stretch of a bond to one of its atoms is too low, by up to about half where that atom is much the lighter. Reactants and products are each at their lowest found, and apart, from runs that aren't among those timed here. Atoms count as bonded within 1.22 times the sum of their covalent radii plus 0.1 Å, and hollows of different stacking aren't told apart.", "search": "The learned potential PET-MAD began 32 scans, and refined the lowest, which it also tried at 24 other places. Another learned potential climbed from 32 copies of the lowest tops. DFT tried 3 of the lowest paths, and a lower one may exist. Moves between sites and conformers are taken to be faster than the step. One calculator jumped between all these structures, which is the likely cause of any warning on its trajectory's energy.", "known_errors": ["Against 15 barriers of small molecules on Ru, Rh, Ir and NiAl, derived from measurements (three are those of functionals that match molecular beams, one of them RPBE), the mean absolute error was 0.41 eV (46% of the mean size) in rev-vdW-DF2, 0.50 (55%) in r²SCAN+rVV10, 0.35 (39%) in optB88-vdW and 0.16 (18%) in RPBE. On average rev-vdW-DF2 put the 7 from the gas 0.56 eV (77%) too low, the 5 splittings on the surface 0.29 eV (31%) too low and the 3 recombinations 0.28 eV (22%) too high. In rev-vdW-DF2, 29 differences between them of over 0.2 eV (0.87 on average) were 58% off, and 86% had the right sign. So rev-vdW-DF2 missed our pass mark (0.2 eV and 25%, with differences under 50% off and 85% right in sign). RPBE met it. Trends between faces are barely tested. No measured case had a halogen, a precursor or a large ligand, or was on Mo or a silicide.", "In all 26 whole reactions that were checked against tabulated enthalpies (of metal halides, carbonyls and RuO₄), all four methods put the way from the gaseous precursor to the film too far uphill, by a mean 1.6 to 1.9 eV a molecule (47% to 57% of the mean size). Their spread doesn't show this error, and how it's shared among the steps is unknown.", "A random 162 steps were searched again on PET-MAD alone, about three times as hard and from another seed. In rev-vdW-DF2 its top was over 0.1 eV lower (about 14% of a typical barrier) in 24, and that much higher in 11. Only 10 of the lower ones were converged saddles that lead to the products, and those were at most 0.5 eV lower.", "As a test of the program alone, VASP made r²SCAN+rVV10 single points on the same structures for 1099 steps of smaller fragments without spin. Its barriers differed from our DFT code's by a mean 0.004 eV (0.6% of their mean size), and by at most 0.03."], "outcome": "The top is a saddle that was converged on DFT's forces, with a negative curvature along its mode. DFT relaxations from its two sides gave the structures before and after it. Those could stop at 0.05 eV/Å, so either may be a shelf and no true minimum.", "top_above_the_reactants_eV": {"rev-vdW-DF2": 0.36, "r²SCAN+rVV10": 0.4, "optB88-vdW": 0.34, "RPBE": 0.42, "range": "0.08 eV, 21% of their mean size (0.06 eV without RPBE)"}, "reaction_energy_eV": {"rev-vdW-DF2": -0.79, "r²SCAN+rVV10": -0.85, "optB88-vdW": -0.79, "RPBE": -0.93, "range": "0.14 eV, 17% of their mean size (0.06 eV without RPBE)", "signs": "agree"}, "rates": {"about": "By transition-state theory, at kT/h over the highest in free energy of the top and the two sides, with no tunnelling, diffusion or count of equivalent paths. Where two fragments meet, a constant is per site, and is to be multiplied by both coverages. The adsorbate's atoms vibrate harmonically on a rigid slab, with imaginary modes and those under 50 cm⁻¹ raised to that, which understates the entropy of what is loosely bound.", "°C": [200, 300, 400], "forward": {"rev-vdW-DF2_zero_point_change_to_the_top_eV": -0.05, "rev-vdW-DF2_prefactor_over_the_top_at_300_°C_per_s": "1.3e+13", "log10_rate_constant_per_s": {"rev-vdW-DF2": [9.7, 10.3, 10.8], "r²SCAN+rVV10": [9.3, 10.0, 10.5], "optB88-vdW": [10.0, 10.6, 11.0], "RPBE": [9.0, 9.8, 10.4], "range": [1.0, 0.8, 0.6], "range_without_RPBE": [0.7, 0.6, 0.5]}}, "backward": {"rev-vdW-DF2_zero_point_change_to_the_top_eV": -0.02, "rev-vdW-DF2_prefactor_over_the_top_at_300_°C_per_s": "8.1e+12", "log10_rate_constant_per_s": {"rev-vdW-DF2": [0.8, 2.9, 4.5], "r²SCAN+rVV10": [-0.2, 2.1, 3.8], "optB88-vdW": [1.1, 3.2, 4.7], "RPBE": [-1.4, 1.2, 3.0], "range": [2.5, 2.0, 1.7], "range_without_RPBE": [1.3, 1.1, 0.9]}}}, "in_rev-vdW-DF2": {"apart": {"WO(C2H4)F3*": "W to 4 W; C to 1 W; C to 3 W; H to 1 W (×2); F to 1 W (×2); O to 1 W", "WOF3*": "W to 4 W; F to 1 W (×2); O to 1 W", "C2H4*": "C to 3 W; H to 1 W (×2); C to 2 W"}, "along_the_path": {"before": {"eV_against_the_top_on_the_structures_mesh": -0.17, "parting_W1–C2_Å": 2.59, "bonded": "W to 4 W; C to 2 W; H to 1 W (×2); C to 3 W; F to 1 W (×2); O to 1 W"}, "top": {"eV_against_the_top_on_the_structures_mesh": 0.0, "parting_W1–C2_Å": 3.25, "bonded": "W to 4 W; C to 3 W; C to 2 W; F to 1 W (×2); O to 1 W"}, "after": {"eV_against_the_top_on_the_structures_mesh": -0.62, "parting_W1–C2_Å": 3.95, "bonded": "W to 4 W; C to 2 W (×2); F to 1 W (×2); O to 1 W"}}, "at_the_top": {"bonds_to_the_slab_Å": {"W1–W(s)": [2.62, 2.82, 2.97, 3.0], "C2–W(s)": [2.38, 2.46, 2.51], "C5–W(s)": [2.19, 2.48], "F8–W(s)": [2.14], "F9–W(s)": [2.14], "O11–W(s)": [2.04]}, "own_bonds_Å": {"C2–C5": 1.54, "W1–F8": 1.99, "W1–F9": 2.12, "W1–F10": 1.9, "W1–O11": 1.85}, "bader_charge_e": -2.06, "bader_charges_e": {"W1": 1.72, "C2": -0.53, "C5": -0.42, "F8": -0.67, "F9": -0.71, "F10": -0.63, "O11": -1.01}, "work_function_eV": {"clean": 5.02, "with_it": 4.91}, "d_band_centre_of_the_bonded_atoms_when_clean_eV": 0.0, "largest_move_of_a_slab_atom_Å": 0.25, "wavenumbers_cm-1": "288i 74 82 117 134 154 161 178 204 239 257 295 319 325 395 400 412 469 485 498 595 665 776 906 942 1052 1102 1298 1336 2684 2712 2952 2980", "structure_Å": "W1 0.00 0.00 2.17; C2 -1.25 -2.97 1.78; H3 -0.67 -2.44 2.55; H4 -1.02 -4.03 2.06; C5 -2.76 -2.70 1.88; H6 -2.95 -1.63 2.18; H7 -3.32 -3.30 2.61; F8 1.14 1.63 2.13; F9 -1.49 1.50 2.27; F10 -1.14 -0.72 3.50; O11 1.54 -1.02 2.25; W(s) -0.86 -1.23 0.02; W(s) -1.74 1.36 0.15; W(s) 1.91 -1.23 0.25; W(s) 1.04 1.46 -0.01; W(s) 0.06 -3.85 0.00; W(s) -2.72 -3.84 0.01; W(s) -3.65 -1.26 0.06"}}, "run_times": ["a search for a fragment's poses with the learned potential PET-MAD (75 atoms): 863 s on 16 vCPUs (Intel Xeon).", "a search for a step's saddles with the learned potential PET-MAD (75 atoms): 763 s on 16 vCPUs (Intel Xeon).", "rev-vdW-DF2 search for a saddle and its ends in our DFT code, with the learned potential PET-MAD choosing the steps, 2 runs (75 atoms): 1,528 to 2,337 s each on 16 vCPUs (AMD EPYC, Intel Xeon).", "rev-vdW-DF2 relaxation of a slab in our DFT code (64 atoms): 78 s on 16 vCPUs (Intel Xeon).", "rev-vdW-DF2 single point on a slab in our DFT code, with a search for lower electronic states, 3 runs (64 to 75 atoms): 122 to 526 s each on 16 vCPUs (AMD EPYC, Intel Xeon).", "r²SCAN+rVV10 single point on a slab in our DFT code, with a search for lower electronic states, 2 runs (64 to 75 atoms): 151 to 551 s each on 16 vCPUs (AMD EPYC, Intel Xeon).", "optB88-vdW single point on a slab in our DFT code, with a search for lower electronic states, 2 runs (64 to 75 atoms): 45 to 123 s each on 16 vCPUs (AMD EPYC, Intel Xeon).", "RPBE single point on a slab in our DFT code, with a search for lower electronic states, 2 runs (64 to 75 atoms): 29 to 137 s each on 16 vCPUs (AMD EPYC, Intel Xeon).", "searches for saddles and their ends with a learned potential, and not DFT (75 atoms): 20 s on one shared H100.", "rev-vdW-DF2 force constants of an adsorbate by finite differences in our DFT code, 2 runs (75 atoms): 1,283 to 3,812 s each on 16 vCPUs (Intel Xeon)."]}